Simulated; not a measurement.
{"formula": "Sc3Ni2Ga3", "space_group": "P-62m", "property": "electric field gradients and quadrupole couplings", "method": {"name": "r²SCAN", "program": "our DFT code", "known_error": "In our tests on 74 crystals, 83 quadrupole couplings of various elements lay typically 10% from the measured ones, and within 25% four times in five, though small ones can be far off."}, "notes": ["The gradients are for atoms at rest. Vzz is the tensor's principal value of largest size. A coupling is the size of eQVzz/h, for the isotope's tabulated quadrupole moment Q (Stone, IAEA, INDC(NDS)-0833, 2021).", "The gradient at Ni is less sure than the known error says. In our repeats of gradients over 0.3 × 10²¹ V/m² that passed our other checks, our DFT code's and VASP's sizes differed by over a quarter at 17 of 48 sites of Ni and 12 of 44 of Ir, against 4% of all others."], "caution": "Some of these results are doubtful; see the notes after them.", "structure": {"cell": {"a": 6.791, "c": 3.32}, "sites": [["Sc", "3f", 0.413, 0, 0], ["Ni", "2d", "1/3", "2/3", 0.5], ["Ga", "3g", 0.7603, 0, 0.5]], "relaxed_in": "r²SCAN", "starting_structure": "a guess, made by putting other elements into a known structure and scaling its cell"}, "values": {"sites": {"Sc": {"Vzz_1e21_V_per_m2": 2.59, "asymmetry": 0.42, "isotope": "45Sc", "quadrupole_coupling_size_MHz": 13.8, "highest_NQR_line_MHz": 2.9}, "Ni": {"Vzz_1e21_V_per_m2": 6.2, "asymmetry": 0.0, "isotope": "61Ni", "quadrupole_coupling_size_MHz": 24.3, "highest_NQR_line_MHz": 12.1}, "Ga": {"Vzz_1e21_V_per_m2": -7.18, "asymmetry": 0.45, "Vzz_axis": "at right angles to c", "isotope": "69Ga", "quadrupole_coupling_size_MHz": 29.7, "highest_NQR_line_MHz": 15.3}}}, "ground_state": {"method": "r²SCAN", "program": "our DFT code", "energy_above_hull_meV_per_atom": 77, "magnetic_order": "none"}, "notes_on_the_results": {"notes": ["By Löwdin's projections, Ga's p orbital along the axis of Vzz holds 0.98 electrons, and the two across it 0.77 each on average. These counts move charge from anions to cations, so they compare only between sites with like neighbours, and to about 0.03 electron. In our tests such counts followed large changes of a gradient, but not always those of about 10%.", "At Sc and Ni, a coarser mesh of k-points may change the gradient by up to a quarter, or by 0.04 × 10²¹ V/m² where it is small."]}, "run_times": {"this_property": ["Our DFT code, r²SCAN single point with electric field gradients (8 atoms, 3,600 k-points): 26 s on 16 vCPUs (AMD EPYC).", "Our DFT code, r²SCAN single point with electric field gradients (8 atoms, 1,900 k-points): 47 s on 4 vCPUs (AMD EPYC).", "Our DFT code, r²SCAN single point (8 atoms, 960 k-points): 37 s on 4 vCPUs (AMD EPYC).", "Together these used 13 vCPU-minutes."]}}